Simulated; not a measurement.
{"property": "hyperfine couplings of a paramagnetic defect, as ESR and ENDOR would see them", "host": "4H-SiC", "formula": "SiC", "defect": "S on a site of C next to vanadium (V, which isn't a vacancy) on a site of Si", "symbol": "S_C–V_Si", "charge": 0, "spin_S": "3/2", "lies_on": "the quasi-cubic site of C and the quasi-cubic site of Si", "method": "Every coupling is calculated by DFT, and not measured, in the plane-wave PAW program VASP 6.6.1 (a patched build), with the tensors as in Szász, Hornos, Marsman and Gali (Phys. Rev. B 88, 075202). Each is under its method's name: the screened hybrid HSE06; DD-PBE0, an unscreened hybrid with a share of 1/ε∞ = 0.151 of exact exchange (with ε∞ from r²SCAN in our DFT code); the meta-GGA r²SCAN; or the GGA PBEsol. With less exact exchange a trapped carrier tends to spread further. The cell has 160 sites, on r²SCAN's lattice from our DFT code, with the Γ point alone, a cutoff of 400 eV and the PAW files C, S_GW, Si_GW and V_pv. The starting structure and the spin came from an earlier search over sites, shapes and spins, in r²SCAN and HSE06 in our DFT code. HSE06 relaxed it at that spin, aiming at forces under 0.05 eV/Å. Each method was then made self-consistent at that one structure and spin, from HSE06's orbitals. To show the one k-point's error, which is probably smaller in the hybrids, PBEsol was also run on a 2×2×2 Monkhorst–Pack mesh. The contact term includes VASP's perturbative term for the core's polarisation at C and V, which VASP finds with a GGA's potential in every method. It leaves out the frozen core's polarisation at S and Si. No zero-field splitting is given, since this method can't give one for spins on heavier atoms or on separate anions. The calculation is scalar-relativistic, with no spin–orbit coupling, and so has no g shift and no orbital term. It has no vibrations either. Nuclear spins, moments and abundances are from EasySpin's table, after Stone (IAEA INDC(NDS)-0658 and 0650). For V the quadrupole moment is from Stone's later table (INDC(NDS)-0833).", "lab_check": "For transition-metal guests' own nuclei, the method missed its check against 28 measured couplings: HSE06's median error in a coupling's size was 39%, with 8 within 30%. DD-PBE0's was 39%, r²SCAN's 51% and PBEsol's 48%. Even the 16 d³ and d⁵ ions of V to Fe, which have little orbital moment, were all too small in size in HSE06, by 30 to 57%. The 5 d⁷ and d⁸ ions of Co, Ni and Cu, whose orbital term is left out, were all too large, by 15 to 216%. For nuclei other than transition-metal guests' own, the method passed its check against 73 measured couplings of 45 centres: HSE06's median error in a coupling's size was 7%, with 65 within 30%. DD-PBE0's was 7%, r²SCAN's 10% and PBEsol's 19%. HSE06's median error in 16 measured quadrupole couplings' sizes was 8%, and 58 of 71 centres had the point group of their source's model. Signs weren't checked, and many of the measured values were read from abstracts or from others' tables. Another 8 measured centres have no finished calculation.", "known_error": "In tests in HSE06 on a few centres, the largest coupling of the atom with the most spin changed by up to 7% in a cell twice as large (5 centres, in SiC, AlN, Si₃N₄ and HfO₂), by up to 3% with a higher cutoff and finer grids (9 centres), and by under 1% when relaxed further (10). In the first two of those tests, weaker couplings changed by up to 11% and 6%. All of those were at the Γ point. For five more centres in smaller cells of InGaZnO₄, In₂O₃ and ZnO, three of them at a mean-value point, the higher cutoff and finer grids changed none by over 4%. In narrower gaps the spin reaches further, and the errors are larger: for Se⁺ in Si, in PBEsol, 512 sites on a mesh changed the nearest Si's coupling by about 20%, and a weaker one by over a factor of two. Each PAW file was tested on a few small radicals or free ions, against all-electron X2C in PySCF in the same functional, with the coupling's operator by our own code. Each isotope below has VASP's error in a for the worst test with s-like spin, and for the worst with pure p or d spin, whose a comes from polarisation alone, where there was such a test. Those errors are percentages of the all-electron HSE06 value, and a positive one lies on the side away from zero. With p or d spin, much of r²SCAN's and PBEsol's difference from HSE06 in a is this error in the core's treatment, so b and the atoms' spins compare the functionals more fairly. The field gradients weren't tested in that way. Quadrupole couplings of B, Zn, Ga, Ge and In may be somewhat off. Searching 61 defects again, with three times the random moves, found a lower state at 7 of their 183 stable charges (4%).", "definitions": "Couplings are for H = S·A·I, with the state's whole spin S, and include the sign of the isotope's magnetic moment. The isotropic part a is the contact term. The axial part b is half of the dipolar principal value of largest size, so an axial tensor has a + 2b along its axis and a − b across it. At g = 2, 28.0 MHz splits a line by 1 mT. Vzz is the electric field gradient's principal value of largest size, and η is |Vxx − Vyy|/|Vzz|. In the methods other than HSE06, b and Vzz are from the principal values whose axes lie nearest to HSE06's. An atom's spin is the net spin, in electrons, of all the space that is nearer to it than to any other atom, so a vacancy's is shared among its neighbours. The parts by angular momentum are those within its PAW sphere, which misses much of a diffuse orbital and can take in some of a neighbour's. Places are in Å from the defect's middle. They and the axes are in the Cartesian frame of the primitive cell below. A small v is a vacancy.", "notes": ["Another state, with S = 1/2, was relaxed too, and in HSE06 lies 0.30 eV above this one.", "Spin lies in the d shell of V. Except in high-spin d⁵ and octahedral d³, the missing orbital term can change its couplings by up to a factor of three, or even their sign."], "structure_in_HSE06": {"in_words": "One V lies 0.57 Å from a 4-fold site of Si, with 4 C at 2.02 to 2.49 Å and 1 S at 2.30 Å. One S lies on a 4-fold site of C, with 3 Si at 2.17 Å and 1 V at 2.30 Å. Those two atoms are 2.30 Å apart.", "atoms_as_element_x_y_z_spin": ["V 0.03 0.01 -1.15 2.27", "S -0.03 -0.01 1.15 0.07", "C 1.77 1.02 -1.30 0.02", "C -0.04 -2.03 -1.28 0.04", "C -1.78 0.98 -1.28 0.04", "Si -0.02 1.99 1.99 0.02", "Si 1.71 -1.00 2.00 0.02", "Si -1.76 -1.01 1.99 0.02", "C -0.01 -0.01 -3.64 0.03"]}, "spin_on_all_atoms_by_element": {"HSE06": {"C": 0.27, "S": 0.07, "Si": 0.39, "V": 2.27}, "DD-PBE0": {"C": 0.31, "S": 0.07, "Si": 0.46, "V": 2.15}, "r²SCAN": {"C": 0.33, "S": 0.08, "Si": 0.49, "V": 2.11}, "PBEsol": {"C": 0.41, "S": 0.09, "Si": 0.61, "V": 1.88}, "PBEsol on the mesh": {"C": 0.41, "S": 0.09, "Si": 0.59, "V": 1.91}}, "isotopes": {"⁵¹V": {"I": "7/2", "γ/2π_MHz/T": 11.213, "Q_barn": -0.052, "natural_abundance_percent": 99.75, "tests_on_radicals": {"with pure d spin": {"all_electron_a_in_HSE06_MHz": -278, "VASP's_error_percent": {"HSE06": 1, "PBEsol": 5}}}}, "³³S": {"I": "3/2", "γ/2π_MHz/T": 3.272, "Q_barn": -0.0678, "natural_abundance_percent": 0.76, "tests_on_radicals": {"with s-like spin": {"all_electron_a_in_HSE06_MHz": 230, "VASP's_error_percent": {"HSE06": 1, "r²SCAN": -3, "PBEsol": 3}}, "with pure p spin": {"all_electron_a_in_HSE06_MHz": 34.3, "VASP's_error_percent": {"HSE06": -1, "r²SCAN": -18, "PBEsol": 18}}, "VASP's_error_in_b_in_HSE06_percent": 0}}, "²⁹Si": {"I": "1/2", "γ/2π_MHz/T": -8.465, "natural_abundance_percent": 4.6832, "tests_on_radicals": {"with s-like spin": {"all_electron_a_in_HSE06_MHz": -416, "VASP's_error_percent": {"HSE06": 1, "r²SCAN": -5, "PBEsol": 2}}, "with pure p spin": {"all_electron_a_in_HSE06_MHz": -145, "VASP's_error_percent": {"HSE06": 3, "r²SCAN": -15, "PBEsol": 8}}, "VASP's_error_in_b_in_HSE06_percent": -1}}, "¹³C": {"I": "1/2", "γ/2π_MHz/T": 10.708, "natural_abundance_percent": 1.07, "tests_on_radicals": {"with s-like spin": {"all_electron_a_in_HSE06_MHz": 288, "VASP's_error_percent": {"HSE06": 1, "r²SCAN": 9, "PBEsol": 5}}, "with pure p spin": {"all_electron_a_in_HSE06_MHz": 83.2, "VASP's_error_percent": {"HSE06": 5, "r²SCAN": 40, "PBEsol": 19}}, "VASP's_error_in_b_in_HSE06_percent": 3}}}, "about_the_shells": "No symmetry was imposed on the runs. The approximate point group has those of the crystal's operations that keep the nearby atoms within 0.07 Å (0.2 Å in a flexible network, if its bonds match), and the main spins and their couplings within 15%, in HSE06 or on a mesh if one was run. Spins and tensors are averaged over it, since the supercell and its k-point often have less symmetry than the defect. Where they split like nuclei by more than that, the group found is too low. A shell is the nuclei of one element that lie about as far from the defect's middle and whose principal values match within about 5% of the largest, by symmetry or by chance. Its values are their mean, and its place, neighbours and axis are those of one of them. Only the defect's own atoms, those with the most spin and the most strongly coupled are given, and none that lies nearly as close to the defect's image in the next cell. The values are for one frozen structure, whose spin can be gathered on fewer atoms than ESR finds. A real centre that hops or tunnels between like distortions shows their average, and one on another of the host's sites may differ.", "approximate_point_group": "Cs", "shells": [{"nucleus": "⁵¹V", "count": 1, "role": "the defect's own and the one with the most spin in HSE06", "place_Å": "0.03 0.01 -1.15", "neighbours": "4 C at 2.02 to 2.49 Å and 1 S at 2.30 Å", "spin_on_each_atom": {"HSE06": 2.27, "DD-PBE0": 2.151, "r²SCAN": 2.107, "PBEsol": 1.883, "PBEsol on the mesh": 1.91}, "spin_in_its_sphere_in_HSE06": {"s": 0.016, "p": 0.032, "d": 2.101}, "isotropic_a_MHz": {"HSE06": -72.4, "DD-PBE0": -68.2, "PBEsol": -61.1, "PBEsol on the mesh": -61.0}, "core's_part_of_a_in_HSE06_MHz": -180, "axial_b_MHz": {"HSE06": -6.81, "DD-PBE0": -7.42, "r²SCAN": -7.23, "PBEsol": -8.12, "PBEsol on the mesh": -6.75}, "principal_values_in_HSE06_MHz": [-86.0, -67.9, -63.3], "axis_of_b_in_HSE06": "-0.50 0.87 0.00", "quadrupole_coupling_eQVzz/h_MHz": {"HSE06": 9.4, "DD-PBE0": 8.91, "r²SCAN": 8.64, "PBEsol": 7.79, "PBEsol on the mesh": 7.47}, "η_in_HSE06": 0.99}, {"nucleus": "³³S", "count": 1, "role": "the defect's own", "place_Å": "-0.03 -0.01 1.15", "from_the_nearest_atom_with_the_most_spin_Å": 2.3, "neighbours": "3 Si at 2.17 Å and 1 V at 2.30 Å", "spin_on_each_atom": {"HSE06": 0.067, "DD-PBE0": 0.075, "r²SCAN": 0.076, "PBEsol": 0.089, "PBEsol on the mesh": 0.086}, "spin_in_its_sphere_in_HSE06": {"s": -0.006, "p": -0.023, "d": 0.029}, "isotropic_a_MHz": {"HSE06": -9.23, "DD-PBE0": -8.57, "r²SCAN": -8.62, "PBEsol": -7.12, "PBEsol on the mesh": -7.62}, "axial_b_MHz": {"HSE06": -0.17, "DD-PBE0": -0.2, "r²SCAN": -0.16, "PBEsol": -0.26, "PBEsol on the mesh": -0.26}, "principal_values_in_HSE06_MHz": [-9.57, -9.1, -9.02], "axis_of_b_in_HSE06": "-0.07 -0.04 1.00", "quadrupole_coupling_eQVzz/h_MHz": {"HSE06": 8.68, "DD-PBE0": 7.97, "r²SCAN": 7.86, "PBEsol": 6.35, "PBEsol on the mesh": 6.96}, "η_in_HSE06": 0.15}, {"nucleus": "²⁹Si", "count": 2, "place_Å": "1.51 -2.70 -0.61", "from_the_nearest_atom_with_the_most_spin_Å": 3.14, "neighbours": "4 C at 1.82 to 1.91 Å", "spin_on_each_atom": {"HSE06": 0.022, "DD-PBE0": 0.024, "r²SCAN": 0.024, "PBEsol": 0.027, "PBEsol on the mesh": 0.027}, "spin_in_its_sphere_in_HSE06": {"s": 0.009, "p": 0.007}, "isotropic_a_MHz": {"HSE06": -25.8, "DD-PBE0": -27.2, "r²SCAN": -28.2, "PBEsol": -27.2, "PBEsol on the mesh": -23.0}, "axial_b_MHz": {"HSE06": -0.81, "DD-PBE0": -0.73, "r²SCAN": -0.7, "PBEsol": -0.55, "PBEsol on the mesh": -0.6}, "principal_values_in_HSE06_MHz": [-27.4, -25.1, -24.9], "axis_of_b_in_HSE06": "0.74 -0.50 0.44"}, {"nucleus": "²⁹Si", "count": 2, "place_Å": "-1.57 -2.71 -0.61", "from_the_nearest_atom_with_the_most_spin_Å": 3.2, "neighbours": "4 C at 1.81 to 1.91 Å", "spin_on_each_atom": {"HSE06": 0.029, "DD-PBE0": 0.029, "r²SCAN": 0.028, "PBEsol": 0.029, "PBEsol on the mesh": 0.028}, "spin_in_its_sphere_in_HSE06": {"s": 0.006, "p": 0.004, "d": 0.005}, "isotropic_a_MHz": {"HSE06": -19.5, "DD-PBE0": -20.0, "r²SCAN": -20.4, "PBEsol": -19.6, "PBEsol on the mesh": -16.5}, "axial_b_MHz": {"HSE06": -0.58, "DD-PBE0": -0.51, "r²SCAN": -0.52, "PBEsol": -0.38, "PBEsol on the mesh": -0.41}, "principal_values_in_HSE06_MHz": [-20.7, -19.0, -18.8], "axis_of_b_in_HSE06": "0.84 0.22 -0.49"}, {"nucleus": "¹³C", "count": 1, "place_Å": "1.77 1.02 -1.30", "from_the_nearest_atom_with_the_most_spin_Å": 2.02, "neighbours": "3 Si at 1.81 to 1.83 Å and 1 V at 2.02 Å", "spin_on_each_atom": {"HSE06": 0.02, "DD-PBE0": 0.026, "r²SCAN": 0.028, "PBEsol": 0.042, "PBEsol on the mesh": 0.045}, "spin_in_its_sphere_in_HSE06": {"s": -0.005, "p": -0.018}, "isotropic_a_MHz": {"HSE06": -9.36, "DD-PBE0": -7.39, "r²SCAN": -6.47, "PBEsol": -3.93, "PBEsol on the mesh": -5.04}, "core's_part_of_a_in_HSE06_MHz": 1.02, "axial_b_MHz": {"HSE06": -0.94, "DD-PBE0": -0.98, "r²SCAN": -1.0, "PBEsol": -1.09, "PBEsol on the mesh": -0.94}, "principal_values_in_HSE06_MHz": [-11.2, -9.21, -7.64]}, {"nucleus": "¹³C", "count": 2, "place_Å": "-0.04 -2.03 -1.28", "from_the_nearest_atom_with_the_most_spin_Å": 2.04, "neighbours": "3 Si at 1.81 to 1.83 Å and 1 V at 2.04 Å", "spin_on_each_atom": {"HSE06": 0.042, "DD-PBE0": 0.043, "r²SCAN": 0.043, "PBEsol": 0.047, "PBEsol on the mesh": 0.045}, "spin_in_its_sphere_in_HSE06": {"s": -0.004, "p": -0.007}, "isotropic_a_MHz": {"HSE06": -9.46, "DD-PBE0": -8.61, "r²SCAN": -6.56, "PBEsol": -6.69, "PBEsol on the mesh": -6.7}, "core's_part_of_a_in_HSE06_MHz": 0.24, "axial_b_MHz": {"HSE06": -0.76, "DD-PBE0": -0.84, "r²SCAN": -0.88, "PBEsol": -0.97, "PBEsol on the mesh": -0.76}, "principal_values_in_HSE06_MHz": [-11.0, -8.81, -8.58], "axis_of_b_in_HSE06": "0.79 -0.59 -0.16"}, {"nucleus": "²⁹Si", "count": 2, "place_Å": "-0.03 -1.87 -3.10", "from_the_nearest_atom_with_the_most_spin_Å": 2.71, "neighbours": "4 C at 1.83 to 1.93 Å", "spin_on_each_atom": {"HSE06": 0.026, "DD-PBE0": 0.03, "r²SCAN": 0.028, "PBEsol": 0.036, "PBEsol on the mesh": 0.036}, "spin_in_its_sphere_in_HSE06": {"s": 0.003, "d": 0.007}, "isotropic_a_MHz": {"HSE06": -8.31, "DD-PBE0": -8.9, "r²SCAN": -8.96, "PBEsol": -10.7, "PBEsol on the mesh": -10.1}, "axial_b_MHz": {"HSE06": -0.42, "DD-PBE0": -0.42, "r²SCAN": -0.41, "PBEsol": -0.44, "PBEsol on the mesh": -0.45}, "principal_values_in_HSE06_MHz": [-9.15, -8.14, -7.66], "axis_of_b_in_HSE06": "-0.10 0.11 0.99"}, {"nucleus": "²⁹Si", "count": 1, "place_Å": "1.60 0.93 -3.12", "from_the_nearest_atom_with_the_most_spin_Å": 2.68, "neighbours": "4 C at 1.83 to 1.93 Å", "spin_on_each_atom": {"HSE06": 0.032, "DD-PBE0": 0.036, "r²SCAN": 0.035, "PBEsol": 0.041, "PBEsol on the mesh": 0.041}, "spin_in_its_sphere_in_HSE06": {"s": 0.002, "p": 0.002, "d": 0.009}, "isotropic_a_MHz": {"HSE06": -7.85, "DD-PBE0": -8.56, "r²SCAN": -8.81, "PBEsol": -10.9, "PBEsol on the mesh": -9.21}, "axial_b_MHz": {"HSE06": -0.62, "DD-PBE0": -0.62, "r²SCAN": -0.63, "PBEsol": -0.6, "PBEsol on the mesh": -0.62}, "principal_values_in_HSE06_MHz": [-9.09, -7.55, -6.91], "axis_of_b_in_HSE06": "-0.04 -0.02 1.00"}], "agreement_between_methods": {"about": "Each is against HSE06. The overlap is 1 − Σ|s − s′|/Σ(|s| + |s′|) over all atoms, and is 1 where their spins are the same. The counts and the mean are over the shells above that have a principal value of 5 MHz or more in HSE06, and the mean is of the changes' sizes, in the principal value whose axis lies nearest to that of HSE06's largest.", "DD-PBE0": {"overlap_of_the_atoms'_spins": 0.96, "shells_with_the_same_sign_of_a": "8 of 8", "same_strongest_shell": true, "mean_change_in_the_largest_principal_value_percent": 7}, "r²SCAN": {"overlap_of_the_atoms'_spins": 0.95, "shells_with_the_same_sign_of_a": "8 of 8", "same_strongest_shell": true, "mean_change_in_the_largest_principal_value_percent": 16}, "PBEsol": {"overlap_of_the_atoms'_spins": 0.87, "shells_with_the_same_sign_of_a": "8 of 8", "same_strongest_shell": true, "mean_change_in_the_largest_principal_value_percent": 20}}, "host_crystal": {"space_group": "P6_3mc", "primitive_cell_Å": ["3.0779 0.0000 0.0000", "-1.5390 2.6655 0.0000", "0.0000 0.0000 10.0772"], "supercell_matrix": [[0, 4, 0], [2, -1, -1], [-5, -2, 0]], "nearest_image_Å": 12.3}, "run_times": ["a rough start in PBEsol or PBEsol+U, an HSE06 relaxation, and the couplings in HSE06 and then in the three other methods, and in PBEsol on a mesh, in VASP (160 atoms): 3,354 s on 16 vCPUs (AMD EPYC).", "a rough start in PBEsol or PBEsol+U and an HSE06 relaxation of the other state, in VASP (160 atoms): 3,952 s on 16 vCPUs (AMD EPYC)."]}